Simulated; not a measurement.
{"formula": "Ti2CrRu", "space_group": "P4/mmm", "property": "orbital make-up of the electronic states", "method": {"name": "r²SCAN, with Löwdin's projections of the states", "program": "our DFT code", "known_error": "In our tests on 61 crystals, our DFT code and VASP agreed within 0.05 eV on a centre and 1 point on a share nine times in ten, but another choice of orbitals often changes a share by 10 to 60% of itself, and typically moves a centre by 0.1 eV, or by 0.3 for an early metal's d and 0.7 for a metal's p."}, "notes": ["Our DFT code projects the states on free atoms' orbitals, made orthogonal by Löwdin's method, and our own script averages over energy, so counts and shares are approximate.", "A shell's centre is the mean energy of the middle 80% of its filled states, over all its element's atoms, and its marks are the means around their 10% and 90% points. Its count includes its share of the bonds, so a formally empty shell has one too.", "Energies are from the Fermi level, and states are counted down to −12 eV, or −17 for Ti 3d and Cr 3d. A shell may have gaps between its marks, so its centre is a mean and needn't be a level. Weight in a distant band can pull a mark far out, and the centre too.", "Densities of states are of both spins, and are converged to about 5%, except beside narrow peaks and in dips. Those at the Fermi level are averaged over about 0.1 eV, so beside a steep edge they take in its tail.", "The rest of the states lies in shells that aren't named, such as most elements' outer s, or in no orbital, as between the atoms. Most metals' empty p shells aren't projected on, so their neighbours' counts and shares take in part of that weight.", "The remaining notes are on the crystal's structure and ground state.", "r²SCAN puts the magnetic metals Cr, Fe and Co too low in energy beside many of their compounds, so one that has been made can seem unstable, most of all where that element is among its competing phases.", "r²SCAN can give a metal moments that are too large, or that the real one lacks, and can choose the wrong order."], "values": {"filled_shells": {"Ti 3d": {"electrons_per_atom": 2.8, "centre_eV": -2.03, "lower_mark_eV": -3.8, "upper_mark_eV": -0.4}, "Cr 3d": {"electrons_per_atom": 5.1, "centre_eV": -1.89, "lower_mark_eV": -3.4, "upper_mark_eV": -0.6}, "Ru 4d": {"electrons_per_atom": 7.4, "centre_eV": -2.78, "lower_mark_eV": -4.0, "upper_mark_eV": -1.4}}, "states_at_the_fermi_level_per_eV_per_atom": 0.92, "mean_states_per_eV_per_atom_in_ranges_from_the_fermi_level": {"−1.5 to 0 eV": 0.99, "−0.3 to 0 eV": 0.82, "0 to 0.3 eV": 0.84, "0 to 1.5 eV": 0.87}, "shares_at_the_fermi_level_percent": {"Ti 3d": 43, "Cr 3d": 36, "Ru 4d": 6, "the rest": 15}, "states_at_the_fermi_level_per_eV_per_atom_of_its_element": {"Ti 3d": 0.79, "Cr 3d": 1.32, "Ru 4d": 0.23}}, "structure": {"cell": {"a": 4.35, "c": 3.068}, "sites": [["Ti", "2e", 0, 0.5, 0.5], ["Cr", "1a", 0, 0, 0], ["Ru", "1c", 0.5, 0.5, 0]], "relaxed_in": "r²SCAN", "starting_structure": "a calculated one from the Alexandria database"}, "ground_state": {"method": "r²SCAN", "program": "our DFT code", "energy_above_hull_meV_per_atom": 50, "magnetic_order": "ferromagnetic"}, "notes_on_the_results": {"notes": ["Within 1.5 eV of the Fermi level the density of states, per eV and atom and averaged over about 0.1 eV, is highest (1.88) at the upper end of that range. Within 1.5 eV of the Fermi level it is lowest (0.33) at +0.65 eV."]}, "run_times": {"this_property": ["Our DFT code, r²SCAN single point with density of states (4 atoms, 768 k-points, 4,725-point k-mesh for the density of states, spin-polarised): 56 s on 4 vCPUs (Intel Xeon)."]}}